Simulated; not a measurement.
{"formula": "CaRh6Sn6", "space_group": "Immm", "property": "Bader charges", "method": {"name": "r²SCAN, with Bader's analysis of the density", "program": "our DFT code", "known_error": "In our tests on over 100 crystals, our DFT code's and VASP's mean charges of an element differed by 0.01 e in the median, and by about 0.3 e at most, in perchlorates, where our DFT code's match a calculation with all the electrons."}, "notes": ["Sites are numbered by element in the order of the structure's list, and are given only where an element's atoms differ by 0.05 e or more.", "A Bader charge is not an oxidation state: in a salt it's usually smaller, and in an alloy it also counts how the atoms share the space.", "Our own script averages the atoms' charges, and gives any maximum of the density on a bond between two like atoms of a non-metal or metalloid to those atoms.", "Electrons between the atoms, as in an electride, count as an atom's unless the density has a maximum there.", "The values leave out spin–orbit coupling."], "values": {"mean_charges_e": {"Ca": 1.36, "Rh": -0.64, "Sn": 0.41}, "charges_of_unlike_sites_e": {"Sn1": 0.27, "Sn2": 0.55, "Sn3": 0.41}, "mean_basin_volumes_Å3": {"Ca": 13.2, "Rh": 18.3, "Sn": 19.3}}, "structure": {"cell": {"a": 5.649, "b": 8.655, "c": 9.769}, "sites": [["Ca", "2a", 0, 0, 0], ["Rh", "4h", 0, 0.2485, 0.5], ["Rh", "8k", 0.25, 0.25, 0.25], ["Sn", "4g", 0, 0.3368, 0], ["Sn", "4i", 0, 0, 0.3346], ["Sn", "4j", 0.5, 0, 0.1679]], "relaxed_in": "r²SCAN", "starting_structure": "a calculated one from the Alexandria database"}, "ground_state": {"method": "r²SCAN", "program": "our DFT code", "energy_above_hull_meV_per_atom": 4, "magnetic_order": "none"}, "run_times": {"this_property": ["Our DFT code, r²SCAN single point with Bader charges (13 atoms, 360 k-points): 18 s on 16 vCPUs (Intel Xeon)."]}}